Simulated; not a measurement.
{"title": "HCl breaking the Ge–Ge back bond of (*Ge)(*GeH)GeF₂, on Ge(110), with one H on each top Ge atom (after 1 HF)", "sort": "cleavage of a back bond", "process": "chemical etching, by neutral molecules or atoms in a vacuum, with no ions, light or solvent", "equation": "(*Ge)(*GeH)GeF₂ + HCl(g) → (*GeH)GeClF₂ + *GeH", "notation": "A star marks an atom that is bound to the rest of the solid, a dot a dangling bond, and (g) one molecule or atom in the gas.", "surface": "Ge(110), with one H on each top Ge atom. On the reacting Ge atom, F took the place of H. The surface had already been through (*Ge)(*GeH)₂GeF + HF(g) → (*Ge)(*GeH)GeF₂ + *GeH₂. Each earlier step gave the lowest such product that a search found, whatever its barrier.", "molecules": ["HCl, hydrogen chloride"], "series": [{"series": "A molecule breaks one of a surface atom's bonds (the proton's relay: none; the surface: Ge(110), with one H on each top Ge atom; the site: 1; the bond: to *Ge (a back bond); the atom's end groups: F₂; the atom's bonds to the solid: 2; the earlier steps: 1 × HF)", "what_changes": "the etchant", "here": "HCl"}, {"series": "A molecule breaks one of a surface atom's bonds (the etchant: HCl; the proton's relay: none; the surface: Ge(110), with one H on each top Ge atom; the site: 1; the atom's end groups: F₂; the atom's bonds to the solid: 2; the earlier steps: 1 × HF; the kind of bond: one to the solid)", "what_changes": "the bond", "here": "to *Ge (a back bond)"}, {"series": "A molecule breaks one of a surface atom's bonds (the etchant: HCl; the proton's relay: none; the atom's end groups: F₂; the atom's bonds to the solid: 2; the earlier steps: 1 × HF; the kind of bond: one to the solid)", "what_changes": "the surface and its site, and where an atom has unlike bonds the one that breaks", "here": "Ge(110), with one H on each top Ge atom; site 1; (*Ge)(*GeH)GeF₂; bond to *Ge (a back bond)"}, {"series": "A molecule breaks one of a surface atom's bonds (the etchant: HCl; the proton's relay: none; the surface: Ge(110), with one H on each top Ge atom; the site: 1; the atom's end groups at first: F; the kind of bond: one to the solid; the earlier steps' gas: HF)", "what_changes": "the number of earlier steps on that atom, and where an atom has unlike bonds the one that breaks", "here": "1, (*Ge)(*GeH)GeF₂, bond to *Ge (a back bond)"}], "method": {"slab": "The slab was cut from the bulk crystal, with 5 atomic layers and an H-capped back. The lowest layer and its H are held. For this record DFT relaxed all but the 24 held atoms of the slab's 86 (Ge₆₀H₂₄F₂), in a periodic cell of 12.00 by 11.31 Å at 90° (1.36 nm²) that is 27.5 Å high. The cell's sides and the held atoms' places were set beforehand, with our DFT code, another plane-wave PAW code.", "dft": "Plane-wave PAW DFT in VASP 6.6.1, with a cutoff of 500 eV, a 2×2 mesh of k-points shifted from Γ by 0.5 and 0.5 of a step, Gaussian smearing of 0.01 eV and a dipole correction. Each gas is one molecule in a box, at the same cutoff. The PAW datasets are VASP's Cl_h, F_GW_new, Ge_GW, Ge_d and H_GW, whose projectors are applied in real space on slabs. Of an element's two, the one with the d shell as valence is for its atoms in the bonds that the search named, those that leave, those bound to N, O or F before the step, and a gas's. Structures were converged on r²SCAN+rVV10's own forces, to 0.045 eV/Å unless a doubt says otherwise, by our optimiser, in which a learned potential only chooses the next point. Each energy is then a single point from a fresh start, with its total moment held at a whole number. Where a closed shell on a slab had orbitals that polarise easily, or a narrow gap, a start with opposed moments was tried too, and a triplet if that won, if the gap was narrow or, in r²SCAN+rVV10, if one atom had filled and empty levels close together. A molecule with a small gap was tried at other total moments. Other methods began from r²SCAN+rVV10's moments, and on a slab kept an open shell's total. The lowest state is given, and that search can miss a lower one. The values in HSE06-D3(BJ), rev-vdW-DF2 and RPBE are such single points on r²SCAN+rVV10's structures, and not those methods' own minima or saddles. RPBE has no dispersion term, so can put a state that dispersion binds, as it does a large adsorbed molecule, far too high. Short launches in RPBE start each run, seed its spins, and print the charges of r²SCAN+rVV10's orbitals, which they then hold still. Their energies and forces, of which VASP can warn, aren't used. HSE06's exact exchange is on VASP's coarser grid (PRECFOCK = Fast), which by an estimate puts about 1% of such cases off by 0.02 to 0.05 eV, or over 10% of a small value.", "search": "Paths were searched with the potential PET-MAD (PET-MAD-S 1.6, learned from r²SCAN without spin), with D3(BJ) added. From 1 choice of reacting atoms it relaxed 101 poses with the bonds half made, tried to climb from 7 of them to saddles, and drove the bonds from 10 other starts, and found 4 paths, repeats included. 2 of the lowest paths were then tried in DFT. The record gives one that runs downhill from the gas if there is one, and otherwise the lowest, preferring those without side reactions. Each saddle has a negative curvature in DFT, and was followed down on both sides. A lower path, or another reaction altogether, may exist. Any barrier between the gas and the path's start wasn't searched for in DFT. Beside those counts, a second search from 25 new starts, with another learned potential, offered DFT one further path. The path that is given came from it. The lowest product was also sought by a second search, from new starts.", "clusters": "A value “on a cluster” is the slab's in HSE06-D3(BJ), plus the named method's less HSE06-D3(BJ)'s on H17ClF2Ge7, which is cut from each structure around the reacting atoms, with H on its 13 cut bonds. A gas is its own cluster. Those runs are PySCF's, all-electron and scalar-relativistic (X2C), with density fitting and no counterpoise correction. The functionals are in x2c-TZVPPall with added diffuse functions, and the VV10 and rVV10 terms are evaluated on densities that were converged without them. Whatever the cluster leaves out, such as most of a molecule's binding by dispersion, stays the hybrid's. As a test of the cut, the change from r²SCAN+rVV10 to HSE06-D3(BJ) in the barrier differs by 0.06 eV between cluster and slab, or 3% of that value. In six steps of deposition, ωB97M-V's values on a cluster lay a mean 0.07 eV (6%) from its values on the whole slab in our DFT code, mostly binding more, and 0.19 eV (25%) for one adsorption.", "zero_point_terms": "They are harmonic, from the vibrations of 11 atoms at and around the reacting bonds, with all the others held. DFT's are from central differences of 0.03 Å, which soften the turning of an X–H, so that a free H₂'s or HF's reads up to about 200i cm⁻¹. "}, "known_errors": ["Where 17 saddles from the same search were set against experiments, mostly for small molecules on silicon and metals, r²SCAN+rVV10's energy from the gas was off by 0.38 eV on average (70% of their mean size), and too low in 16. Against seven measured activation energies of eliminations from silanes, halodisilanes and germanes in the gas, r²SCAN+rVV10 with zero-point terms was off by 0.18 eV on average (8%), and missed our mark on the changes between like reactions (0.28 eV off, or about 100% of their mean size). On those molecules ωB97M-V (7%) and CCSD(T) (5%) met our marks. The highest step of one atom's removal didn't predict the measured activation energies of eight whole etches of Si and SiO₂, and missed our mark. Three of those, all by halogens or their atoms, had a stage for which no path to a stable product was found, and the other five were off by 0.8 eV on average (about 80%). These checks, and any counts of repeated searches, are from calculations in our DFT code, another code. The quickest 26 of 28 steps that were searched afresh in both codes had the same sort of outcome, though in one a search found only a part of the path. Their r²SCAN+rVV10 barriers and other energies differed by a mean 0.018 eV (under 2%), and by at most 0.05 eV but for two reaction energies (0.13 and 0.28 eV), whose searches probably found different products. The other 2 weren't compared.", "In a random 44 steps with a whole barrier, a harder search from another seed moved that by a mean 0.04 eV (3%), and lowered no highest saddle by over 0.05 eV, but in two it found only a barrier 0.3 or 0.5 eV (5 or 48%) higher. Of eight with a partial or stray path, it lowered one by 1.05 eV (75% of those barriers' mean). Of 11 with no barrier, it gave a saddle in one. ", "Energies are electronic ones, extrapolated to no smearing, with no zero-point, thermal or entropy terms and no spin–orbit coupling. They hold for this slab and coverage, and the slab's size wasn't varied for this case.", "A surface that earlier steps prepared may not be in its lowest form. ", "An earlier step can leave the site far uphill, by up to 4 eV on diamond and SiC and about 1 eV on H-ended (110) faces of Si and Ge. The next step can relieve that strain, which may then be half or more of its reaction energy."], "reacting_bonds": {"mechanism_searched": "The reacting Ge atom gains Cl, and the Ge atom from which it parts gains H.", "site_and_mechanism": "directly", "bonds_to_form": ["Ge49–Cl87", "Ge45–H88"], "bonds_to_break": ["Cl87–H88", "Ge49–Ge45"]}, "outcome": "One saddle was found on the path.", "values": [{"quantity": "barrier", "definition": "The energy of the saddle less that of the adsorbed complex. The path itself starts 0.04 eV above the latter, and no barrier between those two was calculated.", "eV": {"r²SCAN+rVV10": 1.81, "HSE06-D3(BJ)": 1.85, "rev-vdW-DF2": 1.59, "RPBE": 1.77, "ωB97M-V on a cluster": 2.11}, "agreement": "The slab's 3 methods with dispersion span 0.26 eV, or 14% of r²SCAN+rVV10's value.", "zero_point_term_to_add_eV": {"r²SCAN+rVV10": -0.07}}, {"quantity": "saddle's energy from the gas", "definition": "The energy of the saddle less that of the reactants apart. It's negative where the saddle lies below the gas's level.", "eV": {"r²SCAN+rVV10": 1.52, "HSE06-D3(BJ)": 1.55, "rev-vdW-DF2": 1.34, "RPBE": 1.78, "ωB97M-V on a cluster": 1.9}, "agreement": "The slab's 3 methods with dispersion agree on the sign, and span 0.21 eV, or 14% of r²SCAN+rVV10's value. RPBE, without dispersion, has the same sign as r²SCAN+rVV10.", "zero_point_term_to_add_eV": {"r²SCAN+rVV10": -0.03}}, {"quantity": "reverse barrier", "definition": "The energy of the saddle less that of the path's end.", "eV": {"r²SCAN+rVV10": 2.18, "HSE06-D3(BJ)": 2.21, "rev-vdW-DF2": 1.97, "RPBE": 2.35, "ωB97M-V on a cluster": 2.6}, "agreement": "The slab's 3 methods with dispersion span 0.24 eV, or 11% of r²SCAN+rVV10's value.", "zero_point_term_to_add_eV": {"r²SCAN+rVV10": -0.08}}, {"quantity": "adsorption energy", "definition": "The energy of the adsorbed complex less that of the reactants apart. It's negative where the gas binds, before it reacts. Only places near the reacting sites were searched.", "eV": {"r²SCAN+rVV10": -0.29, "HSE06-D3(BJ)": -0.3, "rev-vdW-DF2": -0.25, "RPBE": 0.01, "ωB97M-V on a cluster": -0.21}, "agreement": "The slab's 3 methods with dispersion agree on the sign, and span 0.05 eV, or 17% of r²SCAN+rVV10's value.", "zero_point_term_to_add_eV": {"r²SCAN+rVV10": 0.04}}, {"quantity": "reaction energy", "definition": "The energy of the path's end less that of the reactants apart. It's negative where the step releases energy. The product is the minimum in which this path ends, and may not be the lowest.", "eV": {"r²SCAN+rVV10": -0.66, "HSE06-D3(BJ)": -0.66, "rev-vdW-DF2": -0.63, "RPBE": -0.57, "ωB97M-V on a cluster": -0.7}, "agreement": "The slab's 3 methods with dispersion agree on the sign, and span 0.03 eV, or 5% of r²SCAN+rVV10's value. RPBE, without dispersion, has the same sign as r²SCAN+rVV10.", "zero_point_term_to_add_eV": {"r²SCAN+rVV10": 0.05}}], "rate_constants": {"about": "log₁₀ of rates in s⁻¹ over one saddle at one site, by harmonic transition-state theory. Each takes its method's energies, and r²SCAN+rVV10's quantum vibrations of the atoms that the zero-point terms cover, with those under 50 cm⁻¹ raised to that. The spread is that of the methods with dispersion. It isn't the whole error, since tunnelling, other paths, anharmonic motion and the other atoms' entropy are left out. None is given where a barrier is too low for the theory, or from a molecule that the method binds by under 3kT. They haven't been checked against measurements, and aren't rates of growth or etching.", "tables": [{"of": "From the gas over the saddle. It's for a free site and an ideal gas at 1 Torr, and holds while adsorbed molecules mostly desorb again. None is given where they would mostly fill the site.", "rates": [{"celsius": 25, "log10_per_second": {"r²SCAN+rVV10": -22.4, "HSE06-D3(BJ)": -22.9, "rev-vdW-DF2": -19.4, "RPBE": -26.8, "ωB97M-V on a cluster": -28.9}, "spread_in_decades": 9.5}, {"celsius": 250, "log10_per_second": {"r²SCAN+rVV10": -11.5, "HSE06-D3(BJ)": -11.8, "rev-vdW-DF2": -9.8, "RPBE": -14.0, "ωB97M-V on a cluster": -15.2}, "spread_in_decades": 5.4}, {"celsius": 600, "log10_per_second": {"r²SCAN+rVV10": -5.6, "HSE06-D3(BJ)": -5.8, "rev-vdW-DF2": -4.6, "RPBE": -7.1, "ωB97M-V on a cluster": -7.8}, "spread_in_decades": 3.2}]}, {"of": "From the adsorbed complex over the saddle. The molecule can desorb instead, so this doesn't rank gases by how readily they react.", "rates": [{"celsius": 25, "log10_per_second": {"r²SCAN+rVV10": -17.3, "HSE06-D3(BJ)": -18.0, "rev-vdW-DF2": -13.7, "RPBE": null, "ωB97M-V on a cluster": -22.3}, "spread_in_decades": 8.6}, {"celsius": 250, "log10_per_second": {"r²SCAN+rVV10": -4.6, "HSE06-D3(BJ)": -5.0, "rev-vdW-DF2": -2.6, "RPBE": null, "ωB97M-V on a cluster": -7.5}, "spread_in_decades": 4.9}, {"celsius": 600, "log10_per_second": {"r²SCAN+rVV10": 2.1, "HSE06-D3(BJ)": 1.9, "rev-vdW-DF2": null, "RPBE": null, "ωB97M-V on a cluster": null}}]}, {"of": "Backwards from the path's end over the saddle.", "rates": [{"celsius": 25, "log10_per_second": {"r²SCAN+rVV10": -23.0, "HSE06-D3(BJ)": -23.5, "rev-vdW-DF2": -19.5, "RPBE": -25.8, "ωB97M-V on a cluster": -30.1}, "spread_in_decades": 10.6}, {"celsius": 250, "log10_per_second": {"r²SCAN+rVV10": -7.5, "HSE06-D3(BJ)": -7.8, "rev-vdW-DF2": -5.5, "RPBE": -9.1, "ωB97M-V on a cluster": -11.6}, "spread_in_decades": 6.1}, {"celsius": 600, "log10_per_second": {"r²SCAN+rVV10": 0.7, "HSE06-D3(BJ)": 0.6, "rev-vdW-DF2": 1.9, "RPBE": -0.2, "ωB97M-V on a cluster": -1.7}, "spread_in_decades": 3.6}]}]}, "notes": ["A separate search over sites and conformers found no product of this equation alone that lies more than 0.05 eV below this path's."], "states": {"about": "All of these are r²SCAN+rVV10's, unless a key names another method. An atom's number is its place in the cell, and a bonded neighbour is any atom within about 1.3 times the sum of the covalent radii, which at a saddle can be a mere contact. Energies count from the surface before the step, with any arriving gas far away. An imaginary wavenumber is from DFT's curvature along a direction that the optimiser's model gave, so its size is roughly a lower limit. Stiff vibrations are the harmonic ones above 1300 cm⁻¹, of the atoms around the reacting bonds alone. A slab's gap and edges are those of the whole thin slab at its k-points, surface states and underside included, so they aren't the material's own. Those points omit Γ, so they can overstate even the slab's gap, and serve only to compare states. Where a molecule has no bound empty level, its LUMO is a state of its box. The dipole is the whole cell's, and is positive where its positive end is on top. Bader's charges are left out where their basins were doubtful, and on a slab with covalent bonds between like atoms, where their signs can mislead. Hirshfeld's are on another scale, and are usually several times smaller. ", "in_order": [{"state": "the surface before the step", "is": "a minimum", "lengths_Å": {"Ge49–Ge45": 2.44}, "stiff_vibrations_per_cm": [2081], "bonded_neighbours_Å": {"Ge45": "Ge37 2.44, Ge49 2.44, Ge28 2.45, Ge39 2.46", "Ge49": "F85 1.76, F84 1.77, Ge45 2.44, Ge57 2.46"}, "hirshfeld_charges_e": {"Ge45": -0.01, "Ge49": 0.33}, "gap_eV": {"r²SCAN+rVV10": 2.05, "HSE06-D3(BJ)": 2.41}, "band_edges_from_the_vacuum_eV": {"r²SCAN+rVV10": {"highest_filled": -5.24, "lowest_empty": -3.19}, "HSE06-D3(BJ)": {"highest_filled": -5.42, "lowest_empty": -3.01}}, "dipole_e_Å": -0.22}, {"state": "the arriving gas", "is": "a molecule of HCl", "lengths_Å": {"Cl87–H88": 1.28}, "stiff_vibrations_per_cm": [2979], "bonded_neighbours_Å": {"Cl87": "H88 1.28", "H88": "Cl87 1.28"}, "hirshfeld_charges_e": {"Cl87": -0.11, "H88": 0.11}, "homo_lumo_gap_eV": {"r²SCAN+rVV10": 7.79, "HSE06-D3(BJ)": 8.3}}, {"state": "the adsorbed complex", "is": "a minimum off the path, the lowest that was found with the gas whole, which may lie at another site", "energy_eV": -0.29, "lengths_Å": {"Cl87–H88": 1.29, "H88–F84": 1.91, "Cl87–F84": 3.18}, "stiff_vibrations_per_cm": [2088, 2766], "bonded_neighbours_Å": {"F84": "Ge49 1.80", "Cl87": "H88 1.29", "H88": "Cl87 1.29"}, "hirshfeld_charges_e": {"F84": -0.21, "Cl87": -0.11, "H88": 0.08}, "gap_eV": {"r²SCAN+rVV10": 2.04, "HSE06-D3(BJ)": 2.4}, "dipole_e_Å": -0.48, "other_bonds_since_the_reactants": "Ge49–H86 formed"}, {"state": "the path's start", "is": "a minimum", "energy_eV": -0.25, "lengths_Å": {"Ge49–Cl87": 4.78, "Ge45–H88": 5.08, "Cl87–H88": 1.29, "Ge49–Ge45": 2.46}, "other_bonds_since_the_reactants": "Ge49–H86 formed"}, {"state": "the saddle", "is": "a saddle", "energy_eV": 1.52, "lengths_Å": {"Ge49–Cl87": 2.55, "Ge45–H88": 2.14, "Cl87–H88": 1.39, "Ge49–Ge45": 3.31}, "angles_deg": {"H88–Cl87–Ge49": 70, "Ge45–Ge49–Cl87": 72, "Cl87–H88–Ge45": 169, "Ge49–Ge45–H88": 48}, "imaginary_wavenumber_per_cm": 223, "stiff_vibrations_per_cm": [1530, 2061], "bonded_neighbours_Å": {"Ge45": "Ge39 2.46, Ge37 2.51, Ge28 2.51", "Ge49": "F85 1.75, F84 1.76, H86 1.95, Ge57 2.44, Cl87 2.55", "Cl87": "H88 1.39, Ge49 2.55", "H88": "Cl87 1.39"}, "hirshfeld_charges_e": {"Ge45": -0.04, "Ge49": 0.39, "Cl87": 0.06, "H88": 0.04}, "gap_eV": {"r²SCAN+rVV10": 0.97, "HSE06-D3(BJ)": 1.31}, "dipole_e_Å": -0.33, "other_bonds_since_the_reactants": "Ge49–H86 formed"}, {"state": "the path's end", "is": "a minimum", "energy_eV": -0.66, "lengths_Å": {"Ge49–Cl87": 2.16, "Ge45–H88": 1.54, "Cl87–H88": 2.93, "Ge49–Ge45": 4.72}, "stiff_vibrations_per_cm": [2065, 2085], "bonded_neighbours_Å": {"Ge45": "H88 1.54, Ge28 2.43, Ge39 2.43, Ge37 2.44", "Ge49": "F85 1.74, F84 1.74, Cl87 2.16, Ge57 2.44", "Cl87": "Ge49 2.16", "H88": "Ge45 1.54"}, "hirshfeld_charges_e": {"Ge45": 0.04, "Ge49": 0.43, "Cl87": -0.09, "H88": -0.07}, "gap_eV": {"r²SCAN+rVV10": 2.01, "HSE06-D3(BJ)": 2.39}, "dipole_e_Å": -0.6}]}, "structures": {"about": "Positions in Å of the reacting groups and the atoms that hold them, with the vacuum along +z. The minima and saddles are r²SCAN+rVV10's. The slab is periodic in its plane, so two bonded atoms may be printed a cell apart.", "the path's start": "Ge28 6.00 1.40 11.29; Ge37 3.99 -1.46 13.26; Ge39 8.05 -1.50 13.29; Ge45 6.03 -0.11 13.25; Ge49 6.49 1.05 15.38; Ge57 8.11 2.87 15.29; F84 7.51 -0.12 16.24; F85 5.25 0.97 16.67; H86 5.20 2.39 14.76; Cl87 3.69 -0.38 18.98; H88 4.44 0.16 18.07", "the saddle": "Ge28 5.99 1.36 11.37; Ge37 4.08 -1.42 13.28; Ge39 7.95 -1.40 13.27; Ge45 6.05 0.12 13.56; Ge49 6.74 1.74 16.36; Ge57 8.43 3.09 15.22; F84 7.71 0.48 17.10; F85 6.22 2.61 17.78; H86 5.19 2.43 15.41; Cl87 4.89 0.06 16.87; H88 5.22 -0.01 15.52", "the path's end": "Ge28 5.99 1.40 11.21; Ge37 4.01 -1.43 13.24; Ge39 8.02 -1.44 13.23; Ge45 6.02 -0.05 13.16; Ge49 6.96 2.22 17.19; Ge57 8.35 3.06 15.37; F84 8.17 2.07 18.44; F85 5.85 3.32 17.94; H86 5.23 2.41 15.47; Cl87 6.00 0.30 17.27; H88 6.06 0.87 14.40"}, "run_times": ["search for the lowest product with the learned potential PET-MAD and D3(BJ), 2 runs (86 to 88 atoms): 176 to 179 s each on 16 vCPUs (AMD EPYC, Intel Xeon).", "relaxations with the learned potential PET-MAD and D3(BJ) (86 atoms): 174 s on 8 vCPUs (AMD EPYC).", "search for the step's paths with the learned potential PET-MAD and D3(BJ) (88 atoms): 1,818 s on 16 vCPUs (Intel Xeon).", "starts for a second search with the learned potential PET-MAD and D3(BJ) (88 atoms): 290 s on 8 vCPUs (AMD EPYC).", "searches for saddles and their ends with a learned potential, and not DFT (88 atoms): 42 s on one shared H100.", "single points on a second search's paths with the learned potential PET-MAD and D3(BJ) (88 atoms): 38 s on 4 vCPUs (AMD EPYC).", "first guesses at the step's saddles with the learned potential PET-MAD and D3(BJ) (88 atoms): 299 s on 16 vCPUs (AMD EPYC).", "relaxations with a learned potential, and not DFT (88 atoms): 63 s on one shared H100.", "checks of the proposed structures with the learned potential PET-MAD and D3(BJ) (88 atoms): 18 s on 8 vCPUs (AMD EPYC).", "single points of a molecule or a capped cluster in HSE06-D3(BJ), ωB97M-V, r²SCAN+rVV10, in a triple-zeta basis, in PySCF, 4 runs (25 to 27 atoms): 289 to 482 s each on 16 vCPUs (AMD EPYC, Intel Xeon).", "single points of a molecule or a capped cluster in HSE06-D3(BJ), ωB97M-V, r²SCAN+rVV10, in a triple-zeta basis, in PySCF (2 atoms): 6 s on 8 vCPUs (AMD EPYC)."]}